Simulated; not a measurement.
{"formula": "Y4NbN5", "space_group": "I4", "property": "relaxed structure and formation energy", "method": {"name": "r²SCAN", "program": "dft", "known_error": "On compounds other than oxides and halides in our tests, it missed measured formation enthalpies by 0.06 eV per atom and volumes by 1.6% on average. Its competing phases and elements may have used any of our builds. Put on one zero, their energies agreed within 0.13 meV per atom in nine of ten, but about one magnetic run in fifty ended in another state."}, "notes": ["A learned potential took the relaxation's first steps, and DFT finished it. No distortion of lower symmetry was looked for, except any that an order of spins or orbitals brings, so the crystal may be unstable against one.", "The hull is built from a list of measured and predicted phases of these elements, in the same method. Most of those were relaxed by a learned potential and then loosely by DFT, which in a few left the potential's cell as it was.", "In our tests the cohesive energies of 22 transition metals missed by 0.4 eV per atom on average, and a compound carries its elements' errors in proportion.", "The states at the Fermi level are averaged over about 0.1 eV.", "A label such as N1 counts that element's sites, in the structure's order.", "The formation energy is relative to hcp Y (ferromagnetic in r²SCAN, unlike the real metal; the moments lower that metal by about 40 meV per Y atom), bcc Nb and N₂ molecules.", "Our list of phases has no other structure of this formula, so none was compared."], "values": {"formation_energy_eV_per_atom": -1.762, "energy_above_hull_meV_per_atom": 73, "cohesive_energy_eV_per_atom": 6.45, "band_gap_eV": 0.0, "states_at_fermi_level_per_eV_per_atom": 0.27, "unenhanced_sommerfeld_coefficient_mJ_per_K2_per_mol_of_atoms": 0.64, "density_g_per_cm3": 6.3, "volume_Å3_per_atom": 13.67, "magnetic_order": "none", "dimensions_of_bonding": 3, "is_polar": true, "nearest_neighbours_Å": {"Nb–N": 2.09, "Y–N": 2.37}, "neighbours": {"Y": "6 N at 2.37 to 2.52 Å, 3 Nb (1 at 3.29, 1 at 3.37 and 1 at 3.49 Å) and 9 Y (2 at 3.36, 3 at 3.38 and 4 at 3.40 Å) [YN₆ octahedron, angles 82 to 94°]", "Nb": "6 N (1 at 2.09, 4 at 2.25 and 1 at 2.74 Å) and 12 Y (4 at 3.29, 4 at 3.37 and 4 at 3.49 Å) [NbN₆ octahedron, uneven bonds, angles 87 to 93°]", "N1": "2 Nb at 2.09 and 2.74 Å and 4 Y at 2.38 Å", "N2": "1 Nb at 2.25 Å and 5 Y at 2.37 to 2.52 Å"}, "lowest_mixture_of_other_formulas": [{"formula": "YN", "space_group": "Fm-3m", "share_of_atoms": 0.6, "formation_energy_eV_per_atom": -1.959, "structure_is_from": "the Materials Project"}, {"formula": "YNbN2", "space_group": "P6_3/mmc", "share_of_atoms": 0.4, "formation_energy_eV_per_atom": -1.649, "structure_is_from": "our own calculations"}], "energy_above_that_mixture_meV_per_atom": 73}, "structure": {"cell": {"a": 7.525, "c": 4.827}, "sites": [["Y", "8c", 0.1005, 0.2993, 0], ["Nb", "2a", 0, 0, 0.4708], ["N", "2a", 0, 0, 0.0387], ["N", "8c", 0.0948, 0.2829, 0.4963]], "relaxed_in": "r²SCAN", "before_relaxation": {"source": "a calculated one from the Alexandria database", "space_group": "I4", "cell": {"a": 7.575, "c": 4.827}, "sites": [["Y", "8c", 0.0993, 0.298, 0], ["Nb", "2a", 0, 0, 0.4815], ["N", "2a", 0, 0, 0.0266], ["N", "8c", 0.0956, 0.2848, 0.4976]]}}, "notes_on_the_results": {"notes": ["Through its 6 N, Y shares edges with 9 Y and 3 Nb, and corners with 5 Y (Y–N–Y 171 to 174°) and 1 Nb. Through its 6 N, Nb shares edges with 12 Y, and corners with 4 Y and 2 Nb (Nb–N–Nb 180°).", "No lower state came from starting with parallel or opposed spins.", "Its electrons could fill whole bands, but these overlap the next by at least 1.69 eV."]}, "run_times": {"relaxation_and_ground_state": ["The learned potential PET-MAD, first guess at the structure, which DFT may not use (10 atoms): 13 s on 4 vCPUs (AMD EPYC).", "r²SCAN single point, 6 runs (10 atoms): from 10 s (256 k-points, light settings) to 22 s (640 k-points) on 4 vCPUs, summing to 1.7 min.", "r²SCAN single point, 3 runs (20 atoms, 128 k-points, spin-polarised, light settings): 13 to 31 s each on 16 vCPUs (AMD EPYC), summing to 66 s.", "r²SCAN relaxation (10 atoms, 320 k-points, 7 steps): 15 s on 16 vCPUs (AMD EPYC).", "r²SCAN single point with band energies (10 atoms, 320 k-points, bands at 282 k-points): 15 s on 16 vCPUs (AMD EPYC).", "Together these used 33 vCPU-minutes."]}}